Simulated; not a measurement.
{"formula": "Rb2UBr5F", "space_group": "Cm", "property": "refractive index and optical absorption", "method": {"name": "r²SCAN+U by independent particles, moved to HSE06's gap, without excitons, local fields, phonons or spin–orbit coupling", "program": "dft", "known_error": "We have no test on magnets, and in our tests on 54 other crystals with direct gaps over 1.2 eV, it missed the refractive index measured below the gap by 3% on average."}, "notes": ["In a magnet one shift for all transitions is crude, and those within an ion's own shell, which colour many such crystals, are missing. With uranium, spin–orbit coupling could lower the edge by anything from almost nothing to about 1.2 eV, and no value from this spectrum is corrected for that. If p, d or f levels of uranium form a band edge, spin–orbit coupling mixes them, which can brighten a weak or forbidden transition, though not one that parity forbids, and can shrink the spread between polarisations. r²SCAN+U misplaces the f levels of uranium, so the transitions from or to them are unreliable.", "Spin–orbit coupling, which is left out, splits a partly filled f shell, and may change the gap and this spectrum markedly.", "The onsets share the error of HSE06's gap. We have no test on such magnets, and in our tests on four magnetic dioxides of actinides HSE06 missed the measured gap by 0.3 eV on average.", "Coordinates of k are in the reciprocal axes of the conventional cell.", "The remaining notes are on the crystal's structure and ground state.", "The ground state's moments on uranium are the spins alone, without the orbital moments that spin–orbit coupling brings. The real moments on uranium, and their order, may be quite different, or they may vanish.", "An order of f orbitals can distort a crystal far more here than it really does.", "In our tests on UO₂, CeO₂ and CeF₃, the gap in r²SCAN+U was about 1 to 3 eV too narrow (against the measured gaps in Chen and Kaltsoyannis, J. Phys. Chem. C 126, 11426, 2022; Lukens et al., Chemical Science, 2023; and Itoh et al., Journal of Luminescence, 2009).", "With spin–orbit coupling a gap in r²SCAN+U is usually too narrow, so it needn't be nearer the real one than the gap without.", "r²SCAN+U can choose the wrong magnetic order, or give one to a crystal that really has none."], "caution": "Some of these results are doubtful; see the notes after them.", "structure": {"cell": {"a": 12.951, "b": 7.946, "c": 7.941, "beta": 127.12}, "sites": [["Rb", "2a", 0, 0, 0], ["Rb", "2a", 0.4955, 0, 0.534], ["U", "2a", 0.2466, 0, 0.7934], ["Br", "2a", 0.5089, 0, 0.981], ["Br", "4b", 0.2114, 0.2464, 0.5073], ["Br", "4b", 0.2909, 0.2514, 0.0807], ["F", "2a", 0.0557, 0, 0.688]], "relaxed_in": "r²SCAN+U (U = 1 eV on uranium)", "starting_structure": "a calculated one from the Alexandria database"}, "values": {"refractive_index_at_long_wavelengths": 1.7, "electronic_permittivity": 2.89, "refractive_index_at_589_nm": 1.73, "refractive_index_at_589_nm_by_polarisation": {"nearly perpendicular to the bc plane": 1.72, "along b": 1.74, "at 5° from c": 1.74}, "birefringence_at_long_wavelengths": 0.028, "birefringence_at_589_nm": 0.029, "abbe_number": 29, "onset_of_direct_absorption_at_1_per_μm_eV": 3.36, "onset_above_band_gap_eV": 0.13, "onset_of_direct_absorption_at_10_per_μm_eV": 5.22, "direct_absorption_at_589_nm_per_μm": 0, "efficiency_of_an_ideal_solar_cell_0.5_μm_thick_by_direct_absorption_percent": 0.8}, "ground_state": {"method": "r²SCAN+U", "program": "dft", "energy_above_hull_meV_per_atom": 30, "magnetic_order": "ferromagnetic", "kind_of_order_is_decided_in_this_method": false}, "notes_on_the_results": {"notes": ["Every transition is moved up by 1.32 eV, which makes the least direct gap 3.27 eV, as in HSE06. The band gap in HSE06 is 3.23 eV, and without phonons nothing is absorbed between the two.", "The transition across r²SCAN+U's least direct gap, at the zone-boundary point k = (1, 0, −0.5), is forbidden or nearly so: its Kane energy 2|p|²/m is under 0.01 eV. No transition at that point up to 3.0 eV higher has a mean Kane energy of 1 eV.", "Some polarisation reaches 1 per μm at 3.33 eV, but from 3.57 to 4.37 eV none does, and only at 4.40 eV do they all. The first polarisation lies nearly perpendicular to the bc plane and the last at 62° from c, 32° apart. In between, the strongest absorption falls back to 0.00 per μm, at 3.85 eV.", "Up to 10 eV, the mean ε₂, smoothed by 0.1 eV, has peaks of 0.70 at 4.7 eV, 1.6 at 5.6 eV and 2.8 at 7.5 eV.", "A weaker band lies below the main absorption, and the onset at 1 per μm may be either's.", "The remaining notes are on the crystal's structure and ground state.", "The crystal's relaxation moved far from the starting structure.", "The crystal's relaxation began in space group I4mm with 9 atoms in the primitive cell, and didn't keep that symmetry.", "The magnetic order is undecided, since the lowest states are too close to rank with confidence. The spins lie 7.6 Å or more apart and hardly couple, so they would be paramagnetic at all but the lowest temperatures.", "The gap depends on the order: in r²SCAN+U and on the same k-points, another state, with opposed spins and no net moment, has a gap that is 0.06 eV wider."]}, "run_times": {"this_property": ["HSE06 single point with band energies, 2 runs (9 atoms, 3×3×3 k-mesh, bands at 6 k-points, spin-polarised): 6.7 to 7.3 min each on 16 vCPUs (Intel Xeon).", "PBEsol+U single point, 2 runs (9 atoms, 2×2×2 k-mesh, spin-polarised): 14 to 25 s each on 4 vCPUs (Intel Xeon).", "PBEsol+U search for the lowest filling of the orbitals (9 atoms, 2×2×2 k-mesh, spin-polarised, light settings): 39 s on 4 vCPUs (Intel Xeon).", "r²SCAN+U single point with independent-particle optics, 2 runs (9 atoms, 256 k-points, spin-polarised): 2.3 min (1 k-point for the optics, 31 empty bands) and 22 min (68 empty bands, k·p interpolation between the k-points) on 16 vCPUs (Intel Xeon).", "Together these used 10 vCPU-hours."]}}